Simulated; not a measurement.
{"formula": "Eu", "space_group": "Im-3m", "property": "relaxed structure and ground state", "method": {"name": "revPBE", "program": "dft", "in_general": "The crystal is relaxed with density functional theory in a plane-wave PAW code, using revPBE, a GGA functional, with spin. DFT starts from a learned potential's guess (PET-MAD or PET-OMat) where that lies near the starting structure, and from the starting structure too where the guess goes far. A few collinear magnetic orders are tried wherever a moment survives, and the relaxation keeps the starting symmetry unless such an order lowers it. All this is at 0 K, for perfectly ordered crystals, without zero-point energy, spin–orbit coupling, a Hubbard U or long-range dispersion forces."}, "notes": ["Eu's 4f electrons are in the valence. Functionals often place such levels poorly, and we haven't tested revPBE on them."], "caution": "Some of these results are doubtful; see the notes after them.", "structure": {"cell": {"a": 4.484}, "sites": [["Eu", "2a", 0, 0, 0]], "relaxed_in": "revPBE", "starting_structure": "a measured one from the Crystallography Open Database", "before_relaxation": {"space_group": "Im-3m", "cell": {"a": 4.551}, "sites": [["Eu", "2a", 0, 0, 0]]}}, "values": {"volume_Å3_per_atom": 45.09, "density_g_per_cm3": 5.6, "formation_energy_eV_per_atom": 0.0, "band_gap_eV": 0.0, "magnetic_order": "antiferromagnetic", "net_spin_moment_μB_per_formula_unit": 0.0, "largest_atomic_spin_moment_μB": 7.13}, "measured": ["Measured at 5 K: a = 4.551 Å (Wyckoff, Crystal Structures, volume 1, 1963; COD 9008534). The relaxed volume is 4.3% smaller."], "notes_on_the_results": {"notes": ["Relaxed Eu: space group Im-3m, 1 atom in the primitive cell, 45.09 Å³ per atom, 5.60 g/cm³", "Neighbours: Eu has 14 Eu (8 at 3.88 and 6 at 4.48 Å).", "Formation energy: 0.000 eV per atom, from bcc Eu (space group Im-3m, antiferromagnetic in revPBE).", "Magnetism: antiferromagnetic, with no net moment. Spins are opposed in 1/4 of the Eu–Eu pairs at 3.88 Å and in 1/3 at 4.48 Å. The spins form (110) layers 3.2 Å apart, two up and two down. The moments within atomic spheres, whose radii are about 0.4 of each atom's shortest bond and so grow with it, are Eu ±7.13 μB.", "This is the lowest state found from five collinear starts. On the structure relaxed from parallel spins, rougher runs with fewer k-points give the states these energies in meV per Eu, by the share of Eu–Eu pairs that are opposed: this order (1/4 at 3.89 Å and 1/3 at 4.49 Å), −22; parallel, 0; half at 3.89 Å and 2/3 at 4.49 Å, +5.9; half at 3.89 Å and all at 4.49 Å, +16.2; all at 3.89 Å and none at 4.49 Å, +35. With each relaxed and with the full k-points, this state lies 23 meV per Eu below parallel spins.", "By our own fit to the orders' energies, the couplings compete. So a non-collinear order, which this search leaves out, is likely to be lower.", "This order strains the crystal by up to 0.5% and shifts atoms by up to 0.04 Å, which is averaged out in the structure above.", "Band gap (revPBE): none, so it is a metal. The density of states at the Fermi level, averaged over about 0.1 eV, is 0.95 per eV per atom."]}, "run_times": {"this_calculation": ["The learned potential PET-OMat, first guess at the structure, which DFT may not use (1 atom): 11 s on 4 vCPUs (AMD EPYC).", "revPBE single point, 9 runs (spin-polarised): from 2 s (1 atom, 6×6×6 k-mesh) to 41 s (4 atoms, 432 k-points, light settings) on 4 vCPUs, summing to 1.8 min.", "revPBE relaxation, 5 runs (spin-polarised): from 9 s (1 atom, 17×17×17 k-mesh, 2 steps) to 96 s (4 atoms, 252 k-points, 12 steps) on 4 vCPUs, summing to 4.1 min.", "revPBE relaxation, 2 runs (spin-polarised): 30 s (2 atoms, 2,592 k-points, 4 steps) and 95 s (4 atoms, 2,000 k-points, 6 steps) on 16 vCPUs (AMD EPYC).", "revPBE single point with band energies (4 atoms, 2,000 k-points, bands at 243 k-points, spin-polarised): 30 s on 16 vCPUs (AMD EPYC).", "Together these used 66 vCPU-minutes."]}}